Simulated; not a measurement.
{"formula": "Li3CaReN3", "space_group": "R-3", "property": "spin–orbit splittings at the band edges", "method": {"name": "r²SCAN with spin–orbit coupling", "program": "dft", "known_error": "In our tests on 11 semiconductors with no atom heavier than tellurium, r²SCAN's split-off energies were typically 5% under the measured ones (in Carrier and Wei, arXiv:cond-mat/0403409), while its gaps are usually too narrow, and its spin splittings have had only one test against measurement (Sakano et al., arXiv:1205.3005)."}, "notes": ["The bands, and so the gap, were made self-consistent with spin–orbit coupling, with no atom moved.", "The crystal has an inversion, which with time reversal keeps every level twofold, so no band's spins are split.", "Coordinates of k are in the reciprocal axes of the conventional cell.", "The remaining notes are on the crystal's structure and ground state.", "The gap in r²SCAN is typically 20 to 30% too narrow, by our tests."], "values": {"r²SCAN_gap_without_the_coupling_eV": 1.29, "r²SCAN_gap_with_the_coupling_eV": 1.26, "valence_top_at": "zone-boundary point k = (0, 0.5, 1)", "conduction_bottom_at": "near k = (0.38, 0.25, 0.31)", "valence_spin_splitting_meV": 0, "valence_spin_splitting_coefficient_α_eV_Å": 0, "conduction_spin_splitting_meV": 0, "conduction_spin_splitting_coefficient_α_eV_Å": 0}, "structure": {"cell": {"a": 5.79, "c": 19.13}, "sites": [["Li", "18f", 0.025, 0.3961, 0.3692], ["Ca", "6c", 0, 0, 0.1611], ["Re", "6c", 0, 0, 0.4395], ["N", "18f", 0.005, 0.3132, 0.5904]], "relaxed_in": "r²SCAN", "starting_structure": "a calculated one from the Open Quantum Materials Database"}, "ground_state": {"method": "r²SCAN", "program": "dft", "energy_above_hull_meV_per_atom": 0, "magnetic_order": "none"}, "notes_on_the_results": {"notes": ["Without the coupling, neither edge is a threefold level that lies clear of the other bands, so no split-off energy is given."]}, "run_times": {"this_property": ["r²SCAN+SOC single point with band energies (16 atoms, 4×4×4 k-mesh, with a search for the band edges over many further k-points): 7 s on 16 vCPUs (Intel Xeon)."]}}